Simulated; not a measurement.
{"material": "amorphous Si₄₇H₂₉N₁₈C₆ at 2.487 g/cm³", "nominal_atomic_percent": {"C": 6.0, "H": 29.0, "N": 18.0, "Si": 47.0}, "how_its_cells_were_made": "Learned potentials (NEPs) cooled 6 melts of about 126 atoms (starting temperature 3100 to 3600 K) at 6.7 to 28 K/ps, at the stated density. Of several coolings of each, the amorphous one of lowest energy was annealed by the learned potential PET-MAD. The amorphous ones were 6 from NEP89. VASP, in r²SCAN+rVV10 without spin, then relaxed each glass's atoms at 0 K. Springs hindered gas molecules from forming while it was hot. The density is an input. So fast a quench leaves far more dangling bonds than a real film has, and the composition may really crystallise or unmix.", "remarks": ["Some of these results are doubtful; see the notes after them."], "cell": "Number 3 of 6. One cell's values scatter about the glass's.", "atoms_in_the_cell": {"C": 8, "H": 37, "N": 23, "Si": 60}, "structure": {"method": "A learned potential's quench, last relaxed in r²SCAN+rVV10 by our DFT code.", "cubic_cell_side_angstrom": 11.264, "positions_angstrom": {"C": [[3.57, 5.82, 1.78], [5.54, 9.68, 0.23], [3.37, 4.65, 5.2], [6.08, 8.48, 10.69], [3.6, 3.38, 6.0], [6.0, 0.41, 4.19], [3.86, 2.24, 2.84], [4.62, 8.53, 4.03]], "H": [[2.81, 5.07, 1.53], [7.26, 2.68, 9.17], [8.99, 9.14, 7.73], [3.16, 3.07, 2.83], [8.98, 2.22, 5.1], [3.02, 2.64, 0.4], [3.08, 9.77, 10.03], [4.45, 9.7, 0.2], [4.43, 2.34, 3.76], [3.75, 5.54, 5.7], [5.78, 9.57, 1.29], [2.5, 5.14, 7.3], [6.59, 8.79, 9.77], [3.76, 2.56, 5.32], [5.24, 7.86, 10.36], [2.06, 7.17, 6.64], [5.55, 9.47, 7.41], [3.82, 8.0, 3.52], [8.32, 2.57, 6.97], [6.35, 10.73, 4.62], [4.94, 0.29, 4.03], [3.77, 10.79, 2.25], [3.7, 0.66, 5.69], [1.6, 3.37, 3.85], [8.54, 7.5, 9.34], [5.42, 8.69, 3.31], [7.82, 4.03, 0.05], [3.87, 4.58, 4.24], [2.31, 4.83, 5.03], [3.59, 5.94, 2.87], [0.61, 5.95, 6.19], [3.28, 6.78, 1.35], [7.85, 1.11, 5.72], [2.7, 3.07, 6.54], [4.28, 9.52, 4.33], [6.7, 7.02, 8.28], [9.68, 4.97, 0.48]], "N": [[5.97, 1.08, 1.22], [6.06, 4.68, 7.02], [10.31, 6.62, 4.28], [7.94, 10.64, 2.22], [7.8, 8.09, 3.83], [5.84, 3.9, 1.94], [5.73, 1.76, 6.97], [8.03, 5.14, 3.06], [7.87, 0.05, 10.75], [3.99, 2.63, 0.09], [6.22, 6.76, 1.8], [6.52, 3.31, 4.71], [5.39, 0.86, 9.65], [5.64, 5.18, 10.88], [4.6, 7.13, 6.89], [7.85, 2.18, 2.77], [2.54, 1.57, 9.25], [4.97, 10.29, 7.56], [8.45, 5.13, 5.65], [7.52, 11.01, 8.02], [10.44, 3.97, 3.84], [4.51, 3.46, 8.87], [6.04, 6.12, 4.61]], "Si": [[9.38, 8.62, 9.89], [2.43, 0.35, 4.96], [11.01, 5.89, 9.02], [11.2, 3.04, 7.0], [9.29, 2.02, 1.86], [2.92, 0.66, 2.73], [6.53, 1.7, 5.41], [8.73, 6.47, 6.74], [10.37, 2.39, 9.44], [8.92, 0.02, 0.88], [0.96, 3.51, 0.75], [0.49, 6.57, 3.3], [11.2, 7.02, 1.14], [10.8, 6.96, 5.94], [7.55, 8.29, 5.61], [10.41, 10.81, 5.97], [4.57, 5.04, 9.59], [8.72, 9.22, 2.86], [7.09, 3.66, 3.07], [8.46, 3.04, 8.35], [5.6, 6.12, 7.88], [6.93, 0.7, 2.62], [1.41, 2.92, 9.54], [0.95, 5.6, 10.91], [1.14, 1.24, 1.42], [8.75, 5.3, 8.74], [10.91, 0.1, 9.43], [1.19, 9.0, 1.17], [1.3, 4.58, 7.91], [2.79, 6.47, 9.8], [7.38, 5.29, 10.64], [11.17, 10.81, 0.43], [0.87, 1.06, 6.45], [0.71, 4.24, 3.04], [6.76, 4.8, 5.5], [4.99, 2.47, 1.45], [1.36, 8.72, 3.52], [6.16, 0.13, 11.06], [2.25, 8.61, 10.46], [4.14, 2.05, 9.77], [10.37, 2.58, 4.86], [5.9, 0.39, 8.05], [4.99, 3.31, 7.23], [3.07, 7.52, 7.65], [3.3, 9.82, 7.59], [2.2, 9.44, 5.55], [10.68, 10.07, 3.79], [5.28, 5.39, 1.29], [7.04, 6.6, 3.27], [9.24, 8.12, 0.9], [8.61, 10.69, 9.34], [0.27, 8.24, 9.02], [7.18, 7.3, 0.44], [8.37, 10.15, 6.76], [1.81, 0.23, 8.38], [10.0, 3.52, 0.31], [9.33, 5.22, 4.19], [0.26, 8.98, 6.75], [10.94, 1.06, 3.19], [5.38, 7.55, 5.41]]}}, "density": {"method": "It's an input.", "g_per_cm3": 2.49}, "pressure": {"method": "The static pressure at that density, in r²SCAN+rVV10 by our DFT code.", "known_error": "It was within 1.5 GPa of VASP's in 19 films. It depends on the quench, and isn't a prediction of a deposited film's stress.", "gpa": 7.4}, "thermal_conductivity": {"method": "Calculated by the harmonic theory of Allen and Feldman, in r²SCAN+rVV10 without spin, by our plane-wave PAW DFT code. That relaxed the cell's atoms again at its volume, to 0.003 eV/Å, and found its force constants by perturbation theory, at 500 eV and the k-point (¼, ¼, ¼). They were interpolated to 4×4×4 wavevectors. The long-ranged forces of the Born charges are left out in this cell, where the filled and empty levels at that k-point, which may be a defect's, lie within 0.5 eV, and the levels there are smeared by 0.05 eV. A mode's diffusivity sums its couplings to the others by the heat flux, and we gave that sum's delta function a Gaussian's standard deviation of 1.4 meV, which is four spacings of the lower half of the modes. The modes have Bose–Einstein statistics, and the structure is frozen at every temperature. Anharmonicity, the long free paths of sound waves, any electrons' heat and a film's interfaces are left out.", "known_error": "It failed its check, and can read far too low. For 17 films of silicon nitride, silicon and carbon at room temperature, it gave a median 0.7 of the measured value, and 0.4 to 1.0 for eight in ten. It told them apart no better than one constant does. Hydrogenated silicon came out at a third of the measured value, and a bulk diamond-like carbon at under a tenth. Three carbon films read 0.8 to 1.5 at room temperature, and 0.4 to 0.9 at 100 K.", "cautions": ["Some of these results are doubtful; see the notes after them."], "at_300_k_w_per_m_k": 0.728, "along_x_y_and_z_at_300_k_w_per_m_k": [0.645, 0.681, 0.857], "by_temperature_w_per_m_k": {"100 K": 0.375, "150 K": 0.524, "200 K": 0.62, "250 K": 0.684, "300 K": 0.728, "400 K": 0.781, "500 K": 0.811, "600 K": 0.829}, "notes_on_the_results": {"cautions": ["In this cell, halving or doubling the Gaussian changes the value at 100 K by 11%."]}}, "notes_on_the_results": {"remarks": ["The cells together hold free molecules, which a real film might lose: 2 CH4."]}, "run_times": ["r²SCAN+rVV10 relaxation, perturbation theory and Allen–Feldman sums in our DFT code (128 atoms): 713 s on 16 vCPUs (AMD EPYC)."]}